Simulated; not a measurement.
{"formula": "Y3IrZn3", "space_group": "C2/m", "property": "plasma frequency and Fermi velocity", "method": {"name": "r²SCAN", "program": "The DFT code and BoltzTraP2 26.3.1", "known_error": "In our tests on 28 metals, its plasma frequencies missed the measured ones by 13% in the median and were mostly too high, most of all in the magnets Fe and FeSn, at 1.7 and 2.6 times the measured."}, "notes": ["BoltzTraP2 interpolated the bands from 3946 irreducible k-points. The sums over the Fermi surface are at 300 K, without spin–orbit coupling. The plasma frequency is Drude's, unscreened. All electrons are taken to have one mean free path λ, which isn't calculated. Correlations that make electrons heavier are left out."], "values": {"plasma_frequency_eV": 2.93, "rms_fermi_velocity_1e5_m_per_s": 3.02, "resistivity_times_mean_free_path_1e-16_ohm_m2": 18.8, "lowest_plasma_frequency_eV": 2.04, "highest_plasma_frequency_eV": 3.84, "resistivity_times_mean_free_path_along_best_axis_1e-16_ohm_m2": 11.6, "resistivity_times_mean_free_path_along_worst_axis_1e-16_ohm_m2": 36.6}, "structure": {"cell": {"a": 10.677, "b": 3.944, "c": 15.058, "beta": 105.86}, "sites": [["Y", "4i", 0.0246, 0, 0.3845], ["Y", "4i", 0.1175, 0, 0.9218], ["Y", "4i", 0.2393, 0, 0.2406], ["Ir", "4i", 0.2754, 0, 0.6261], ["Zn", "4i", 0.343, 0, 0.4657], ["Zn", "4i", 0.3999, 0, 0.9246], ["Zn", "4i", 0.4779, 0, 0.773]], "relaxed_in": "r²SCAN", "starting_structure": "a calculated one from the Alexandria database"}, "ground_state": {"method": "r²SCAN", "program": "dft", "energy_above_hull_meV_per_atom": 76, "magnetic_order": "none"}, "notes_on_the_results": {"notes": ["The plasma frequency is 3.84 eV along b, 2.59 along [10−1] and 2.04 at 21° from [101], with a root mean square of 2.93. On their own k-mesh, these sums have 0.78 states per eV and atom at the Fermi level.", "The resistivity times λ is 11.6 × 10⁻¹⁶ Ω m² along b, 21.7 along [10−1] and 36.6 at 20° from [101], with a harmonic mean of 18.8."]}, "run_times": {"this_property": ["r²SCAN single point with band energies, 12 runs (14 atoms, 144 k-points): from 19 s (bands at 64 k-points) to 2.3 min (bands at 1,315 k-points) on 16 vCPUs (Intel Xeon), summing to 13 min.", "BoltzTraP2, band interpolation and Boltzmann transport, 4 runs (14 atoms): from 2 s (11 bands, 64 irreducible k-points) to 9 s (12 bands, 1,573 irreducible k-points) on 4 vCPUs (Intel Xeon), summing to 17 s.", "BoltzTraP2, band interpolation and Boltzmann transport (14 atoms, 12 bands, 3,946 irreducible k-points): 45 s on 32 vCPUs (AMD EPYC).", "Together these used 3.9 vCPU-hours."]}}